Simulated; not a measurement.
{"formula": "Ta9VO25", "space_group": "I-4", "property": "point defect", "of": {"defect": "Ta on V's site"}, "method": {"name": "r²SCAN supercell at one k-point, searched from several starting structures in PBEsol, corrected for its size, and set against HSE06's band edges", "program": "VASP 6.6.1, with our DFT code for the band edges and the permittivity, and pydefect 0.10.1 for the correction", "known_error": "This sort of defect wasn't checked systematically, but donors' levels deeper than 0.1 eV were 0.4 eV from measured ones on average, and anion vacancies' 0.6 eV; formation energies were 0.5 eV off for Schottky and Frenkel pairs, nearly all in halides, and a like calculation of neutral oxygen vacancies was 0.8 eV off."}, "notes": ["Charges from +4 to −2 were calculated, in a supercell of 105 atoms whose images lie 11.5 Å apart. There, at one mean-value k-point, away from Γ, VASP relaxed 20 defect structures with PBEsol, and then, with r²SCAN, the best at each charge that the defect held. A relaxation stops, often at its first step in the second functional, once it is predicted to gain under 4 meV more in the first or 8 meV in the second, and that gain is counted. One that runs out of steps may have up to 50 meV left. The size correction (after Kumagai and Oba) uses a static permittivity of 35 to 55 by axis.", "Where Ta has a partly filled d or f shell, its levels are less sure, since r²SCAN misplaces such a shell.", "The remaining notes are on the crystal's structure and ground state.", "In our tests on thirteen oxides of pentavalent V, the gap in r²SCAN was from 13% narrower than the measured one to 30% wider, and more often wider."], "caution": "Some of these results are doubtful; see the notes after them.", "structure": {"cell": {"a": 15.734, "c": 3.828}, "sites": [["Ta", "2a", 0, 0, 0], ["Ta", "8g", 0.1033, 0.2201, 0.9984], ["Ta", "8g", 0.1184, 0.6764, 0.997], ["V", "2c", 0, 0.5, 0.25], ["O", "2b", 0, 0, 0.5], ["O", "8g", 0.0114, 0.7211, 0.9954], ["O", "8g", 0.052, 0.1157, 0], ["O", "8g", 0.0563, 0.4275, 0.4885], ["O", "8g", 0.1128, 0.2524, 0.4975], ["O", "8g", 0.1475, 0.6585, 0.5024], ["O", "8g", 0.1767, 0.7833, 0.0066]], "relaxed_in": "r²SCAN", "starting_structure": "a calculated one from the Materials Project"}, "values": {"host_band_gap_eV": 4.05, "stable_charges": null, "transition_levels": [{"charges": "+3/+2", "above_valence_band_eV": null, "below_conduction_band_eV": null}, {"charges": "+2/0", "above_valence_band_eV": null, "below_conduction_band_eV": null}], "formation_energy_with_fermi_level_at_valence_band_top_eV": {"+3": -3.12, "+2": null, "0": 0.09}, "formation_energy_with_fermi_level_in_mid_gap_eV": 0.09, "growth_for_these_energies": {"favours_the_defect": "most", "chemical_potentials_from_elements_at_0_K_eV": {"Ta": -8.07, "V": -6.69}, "in_equilibrium_with": ["solid Ta₂O₅ (structure by analogy)"]}, "opposite_growth": {"chemical_potentials_from_elements_at_0_K_eV": {"Ta": -8.12, "V": -6.22}, "in_equilibrium_with": ["solid TaVO₅ from the Materials Project"], "adds_to_formation_energy_eV": 0.53}, "unpaired_electrons": {"+3": 1, "+2": 0, "0": 0}}, "ground_state": {"method": "r²SCAN", "program": "our DFT code", "energy_above_hull_meV_per_atom": 0, "magnetic_order": "none"}, "notes_on_the_results": {"notes": ["Aligned by the mean electrostatic potential, HSE06's valence-band top lies 0.70 eV below r²SCAN's, and its conduction-band bottom 0.35 eV above r²SCAN's, whose gap is 3.00 eV with the supercell's settings. These values leave out spin–orbit coupling, which hardly changes the ground state's gap. Unless it is said below, a deep level stays put while those edges move, so its depth changes by that edge's shift.", "At a charge of 0, it has 4 O at 1.84 Å, where V had 4 O at 1.71 Å. At a charge of +3, with one unpaired electron and 90% of the atoms' spin on two O, it has 6 O at 1.82 to 2.14 Å, where V had 4 O at 1.71 Å, and lies 1.4 Å off the site, and one O atom has moved 1.4 Å towards the defect's site.", "These further numbers aren't settled. A state at a charge of +4 isn't counted, since this method can't put a further, loosely held hole on the same footing as the trapped first one. If it is counted, then by r²SCAN's own states, at +4, +3, +2 and 0, without the trapped one, (+4/+3) lies 0.02 eV above the valence-band top. The distortion that traps the hole costs 1.34 eV, so that its light would peak at 2.33 eV.", "The closed shell at a charge of +2 came out unstable beside a stable open one, from whose structure it wasn't started. So a lower form or spin of it may have been missed, and its energy and levels aren't settled.", "These numbers aren't settled, and are only for information. The charges that came out stable are +3 and 0. With the Fermi level at the valence-band top, the formation energy came out at −1.52 eV at a charge of +2. Counted from the valence-band top, the runs put the level (+3/0) at 1.07 eV.", "With the Fermi level at the valence-band top, the formation energy is −0.29 eV at a charge of +1. By these runs that charge is never stable.", "O₂ is taken as no richer than at 1000 K and 1 bar, and all else is at 0 K. With the Fermi level less than 1.04 eV above the valence-band top its energy is below zero, so it would form until it had pushed the Fermi level back.", "Its structure at a charge of +2 isn't described here, and may differ by bonds that are broken or made. An electron that might trap itself beside it wasn't sought. Only the nearest neighbours are listed, so longer bonds may be left out. In such a compound of Ta and V, HSE06's gap may be too wide as well as too narrow, and the levels' depths err with it. The edges' error also passes into the formation energies of charged states, and of those with a shallow or localised carrier."]}, "run_times": {"this_property": ["Our DFT code, r²SCAN single point (35 atoms, 24 k-points): 26 s on 4 vCPUs (AMD EPYC).", "Our DFT code, HSE06 single point with band energies (35 atoms, 24 k-points, bands at 3 k-points): 5.2 min on 16 vCPUs (AMD EPYC).", "Our DFT code, r²SCAN single point with band energies (35 atoms, 40 k-points, bands at 4 k-points): 15 s on 16 vCPUs (AMD EPYC).", "Our DFT code, r²SCAN DFPT Γ-point phonons, permittivity and Born charges with their ground state (35 atoms, 24 k-points, further k-points of its own for the field's response): 2.6 min on 16 vCPUs (AMD EPYC).", "Our DFT code, r²SCAN DFPT Γ-point phonons with their ground state (35 atoms, 80 k-points): 4.8 min on 16 vCPUs (AMD EPYC).", "pydefect, finite-size charge corrections, 25 runs: 2 to 6 s each on 4 vCPUs, summing to 70 s.", "Its runs, timed or not, include those on the perfect crystal, and any on an element, but not those behind its hull of competing phases."]}}